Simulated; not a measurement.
{"material": "amorphous HfAl₂O₅", "defect": "Ta in place of Hf", "method": "These results are calculated by density functional theory, in the hybrid HSE06 unless a key names another functional. The film is modelled by 6 periodic cells, with no surface, which were chosen from 8 for a low energy and a wide gap. First the learned potential PET-MAD-S 1.6 quenched them from the melt at about 70 K/ps, with springs to keep hot anions from pairing. r²SCAN then aged each by keeping whichever of over 100 local disturbances lowered it, and r²SCAN+rVV10 relaxed it to zero stress. Plain r²SCAN then relaxed its atoms once more. Each site is a random Hf atom of a cell. The film only relaxes about the defect, and isn't melted or annealed with it, so an impurity that was there during growth may be bonded otherwise. Our plane-wave PAW DFT code relaxed each charge at fixed volume and spin, first in r²SCAN (500 eV) from distorted starts and from the neighbouring charges' structures, and then in HSE06 (450 eV) from the best of those, at the k-point (¼, ¼, ¼), with Γ too for the band edges. Spin–orbit coupling and zero-point motion are left out. Charged cells have Kumagai and Oba's correction, and vertical levels that of Gake et al., both in our own code, with the film's dielectric constants from perturbation theory in r²SCAN, at Γ in one to three of its cells.", "known_error": "In our tests, mostly on vacancies, H and main-group guests in oxides and nitrides, a site's thermodynamic level in HSE06 moved by 0.05 eV in VASP at the same structures (root mean square), by 0.2 in a cell four times as large, and by 0.2 with 60% more starts, which moved a mean of six sites by 0.1. Most hardly moved, and a few by 1 eV or more. Those starts moved HSE06's vertical levels by 0.4 eV, and formation energies in both HSE06 and r²SCAN by 0.2, apart from two sites in Si₃N₄. Where we compared them, HSE06's gaps of such cells lay from about 1.5 eV under measured ones (SiO₂ and AlN) to about 1 over (Nb₂O₅), so whether a level near an edge is in a real film's gap isn't settled.", "check_against_measurements": "In HSE06, eleven vertical levels in amorphous oxides were 0.9 eV from measured absorption, photoemission and detrapping energies (root mean square), which misses our bar of 0.6, though an absorption also has the attraction that these leave out. The error in a change was 1.2 eV, against 2.1 for predicting none. HSE06's thermodynamic levels in two silicate glasses failed against redox potentials in melts: under 80% of pairs were in order, and changes were worse than predicting none. A melt compensates each charge and these cells don't, and the errors follow the defect's charge, by about 1 eV for each unit.", "definitions": "A level is the Fermi level at which two relaxed charges are equal in energy, whatever barrier lies between them. A vertical level keeps the atoms of its first charge, and has no attraction between electron and hole. Each method's edges are its own highest filled and lowest empty levels of the same cell with nothing added. They can be tail states, and they and the film's own traps can lie on the miscoordinated atoms that a fast quench leaves. U is the level at which a charge gains an electron less that at which it loses one. It is given only at sites where every carrier is on or beside the defect, and the spin on the Ta changes in both steps with no bond between anions made or broken, so its mean needn't be the difference of the mean levels. A carrier counts as spread if under about half of it lies in a sphere of 15 atoms' volume. So small a cell can't hold a shallow, hydrogen-like state. A state with no unpaired electron is spin-restricted. Each method has its own state of each charge, which is the lowest that it found, except that one with a spread carrier has to be 0.7 eV lower to count, and one with a carrier trapped elsewhere 0.5 eV. Charges that weren't tried can be lower, as the film itself can trap further carriers. A bond is any contact within 0.45 Å of the covalent radii's sum that no third atom bridges at over 80°. Formation energies have the Fermi level at the method's own valence edge, and exchange atoms with bcc Ta and hcp Hf. They leave out what the glass itself gained, where undoing the defect shows a gain. If the Ta held all the change, its formal valence would be the charge plus 4. An atom's spin or share is that in its Voronoi cell.", "charges_tried": ["+1", "0", "−1"], "site": "1 of 6", "place_angstrom": [1.39, 2.87, 10.62], "bonds_of_the_Hf_that_was_there_in_r2scan": "O at 2.02, O at 2.07, O at 2.10, O at 2.10, O at 2.14, O at 2.32, O at 2.56 Å", "the_host_cells_atoms_by_number_of_bonds_in_r2scan": {"Al": {"4": 7, "5": 19, "6": 2}, "Hf": {"5": 1, "6": 4, "7": 8, "8": 1}, "O": {"2": 2, "3": 48, "4": 20}}, "structure_before_relaxing_made_from_the_r2scan_host": {"lattice_angstrom": [[10.701, 0.429, -0.087], [0.432, 10.55, 0.058], [-0.091, 0.06, 11.03]], "positions_angstrom": {"Al1": [8.18, 1.33, 3.96], "Al2": [1.84, 8.14, 5.42], "Al3": [6.03, 7.65, 1.26], "Al4": [7.5, 6.1, 3.25], "Al5": [4.05, 1.26, 1.24], "Al6": [1.04, 1.0, 4.58], "Al7": [5.02, 3.07, 10.17], "Al8": [5.67, 1.06, 7.17], "Al9": [3.54, 5.79, 11.49], "Al10": [9.41, 4.62, 0.32], "Al11": [4.93, 4.91, 3.36], "Al12": [7.87, 7.43, 9.69], "Al13": [9.04, 1.75, 6.68], "Al14": [6.92, 3.25, 7.72], "Al15": [5.75, 8.58, 8.24], "Al16": [3.57, 0.97, 8.9], "Al17": [7.53, 7.32, 6.59], "Al18": [1.52, 2.68, 6.97], "Al19": [4.56, 9.72, 5.93], "Al20": [3.55, 9.8, 3.42], "Al21": [8.38, 9.15, 2.15], "Al22": [6.75, 5.09, 10.49], "Al23": [5.56, 7.41, 4.66], "Al24": [1.27, 4.99, 5.55], "Al25": [7.17, 3.0, 2.05], "Al26": [10.53, 2.21, 2.16], "Al27": [9.54, 9.46, 4.95], "Al28": [5.02, 1.67, 4.08], "Hf29": [1.59, 10.29, 7.63], "Hf30": [3.28, 8.94, -0.15], "Hf31": [6.68, 10.73, 10.71], "Hf32": [8.6, 4.65, 5.59], "Hf33": [10.26, 10.85, 10.45], "Hf34": [10.01, 4.77, 8.39], "Hf35": [0.98, 8.99, 2.26], "Hf36": [10.34, 6.63, 2.71], "Hf37": [1.98, 3.88, 2.41], "Hf38": [4.54, 4.37, 6.23], "Hf39": [2.85, 7.07, 8.22], "Hf40": [10.35, 7.93, 7.48], "Hf41": [0.49, 6.99, 10.68], "O42": [7.77, 4.12, 0.75], "O43": [2.21, -0.12, 9.38], "O44": [5.91, 6.91, 2.87], "O45": [2.28, 8.47, 3.8], "O46": [3.92, 5.57, 7.66], "O47": [8.78, 2.19, 2.43], "O48": [4.36, 7.45, 0.81], "O49": [1.09, 3.23, 8.57], "O50": [11.25, 6.41, 8.71], "O51": [6.91, 9.18, 9.52], "O52": [6.84, 9.27, 1.28], "O53": [7.34, 1.5, 7.35], "O54": [7.25, 6.62, 4.98], "O55": [9.96, 6.26, 0.68], "O56": [0.4, 1.39, 6.24], "O57": [4.9, 4.82, 10.82], "O58": [1.22, 8.4, 8.51], "O59": [2.63, 2.28, 1.32], "O60": [0.47, 9.01, 6.15], "O61": [5.11, 2.75, 7.21], "O62": [5.61, 2.14, 0.77], "O63": [2.95, 10.68, 4.95], "O64": [8.56, 2.8, 5.08], "O65": [6.7, 4.52, 6.45], "O66": [4.15, 0.7, 2.89], "O67": [4.6, 5.9, 4.83], "O68": [1.1, 2.42, 3.57], "O69": [1.18, 7.02, 1.69], "O70": [2.02, 4.62, 0.33], "O71": [8.42, 10.05, 3.61], "O72": [3.07, 8.68, 6.64], "O73": [6.48, 3.74, 9.33], "O74": [4.26, 8.16, 9.1], "O75": [5.04, 10.22, 7.71], "O76": [9.79, 9.53, 1.17], "O77": [8.03, 0.95, 10.65], "O78": [5.19, 0.65, 5.5], "O79": [3.66, 5.06, 2.17], "O80": [6.91, 6.78, 0.01], "O81": [4.58, 10.53, 11.15], "O82": [8.78, 3.42, 7.53], "O83": [1.17, 5.21, 3.82], "O84": [10.11, 3.74, 10.13], "O85": [3.32, 2.5, 9.88], "O86": [9.06, 6.25, 7.04], "O87": [5.36, 1.34, 9.22], "O88": [10.69, 4.52, 6.23], "O89": [0.11, 0.19, 3.27], "O90": [10.96, 1.52, 0.46], "O91": [6.58, 1.87, 3.36], "O92": [1.4, 6.61, 6.29], "O93": [8.47, 5.59, 9.7], "O94": [8.94, 0.54, 5.42], "O95": [8.76, 8.59, 6.32], "O96": [2.52, 6.86, 10.29], "O97": [2.85, 9.69, 1.76], "O98": [2.57, 1.3, 7.43], "O99": [10.47, 8.35, 3.78], "O100": [6.9, 7.16, 8.23], "O101": [4.43, 3.36, 4.22], "O102": [6.62, 4.52, 2.99], "O103": [9.51, 8.24, 9.44], "O104": [2.5, 3.84, 6.05], "O105": [8.4, 7.4, 2.43], "O106": [5.84, 8.25, 6.37], "O107": [10.1, 0.73, 8.36], "O108": [1.08, 8.97, 11.05], "O109": [10.76, 3.94, 1.51], "O110": [9.09, 5.32, 3.73], "O111": [4.79, 8.92, 4.29], "Ta112": [1.39, 2.87, 10.62]}}, "gap_in_hse06_ev": 5.98, "gap_in_r2scan_ev": 4.72, "levels": [{"charges": "+1/0", "above_valence_edge_in_hse06_ev": 4.35, "below_conduction_edge_in_hse06_ev": 1.63, "above_valence_edge_in_r2scan_ev": 3.54}, {"charges": "0/−1", "above_valence_edge_in_hse06_ev": 4.42, "below_conduction_edge_in_hse06_ev": 1.56, "above_valence_edge_in_r2scan_ev": 3.53}], "vertical_levels": [{"from_charge": "+1", "to_charge": "0", "above_valence_edge_in_hse06_ev": 5.62, "below_conduction_edge_in_hse06_ev": 0.36}, {"from_charge": "0", "to_charge": "+1", "above_valence_edge_in_hse06_ev": 3.07, "below_conduction_edge_in_hse06_ev": 2.9}, {"from_charge": "0", "to_charge": "−1", "above_valence_edge_in_hse06_ev": 6.26, "below_conduction_edge_in_hse06_ev": -0.28, "notes_on_hse06": ["Here it lies within the conduction band."]}, {"from_charge": "−1", "to_charge": "0", "above_valence_edge_in_hse06_ev": 2.75, "below_conduction_edge_in_hse06_ev": 3.23}], "u_by_charge_in_hse06_ev": {"0": 0.07}, "gained_by_the_glass_itself_in_r2scan_ev": 0.03, "states_in_hse06": [{"charge": "+1", "unpaired_electrons": 0, "lowest_of_the_charges_tried_at_fermi_levels": "below 4.35 eV", "formation_energy_in_r2scan_ev": -0.19, "correction_included_in_hse06_ev": 0.08, "bonds_of_the_added_Ta": "O at 1.86, O at 1.97, O at 2.03, O at 2.04, O at 2.11, O at 2.29, O at 2.32 Å", "other_minima": [{"uncorrected_energy_over_this_in_hse06_ev": 0.06, "unpaired_electrons": 0}], "unpaired_electrons_tried_in_either_method": [0], "starts": {"HSE06": 2, "r²SCAN": 9}, "largest_force_ev_per_angstrom": 0.029, "relaxed_positions_of_atoms_that_moved_over_0.15_angstrom": {"Al1": [8.1, 1.41, 4.06], "Al2": [1.57, 8.13, 5.31], "Al5": [3.97, 1.16, 1.14], "Al8": [5.49, 1.16, 7.15], "Al9": [3.64, 5.89, 11.37], "Al11": [4.85, 4.85, 3.19], "Al12": [7.81, 7.49, 9.84], "Al13": [8.9, 1.52, 7.08], "Al16": [3.45, 0.92, 9.2], "Al17": [7.29, 6.78, 6.75], "Al18": [1.94, 2.55, 7.06], "Al19": [4.35, 10.04, 5.86], "Al20": [3.67, 9.68, 3.39], "Al21": [8.37, 9.28, 2.22], "Al25": [7.42, 3.2, 2.28], "Al27": [9.43, 9.53, 5.13], "Al28": [4.94, 1.7, 3.83], "Hf37": [2.17, 3.83, 2.47], "Hf38": [4.67, 4.8, 6.54], "Hf39": [2.73, 7.18, 8.11], "Hf40": [10.13, 7.96, 7.57], "O43": [1.89, 0.02, 9.47], "O44": [5.94, 7.09, 2.9], "O46": [3.76, 5.54, 8.05], "O47": [8.92, 2.27, 2.62], "O48": [4.46, 7.52, 0.65], "O49": [1.17, 3.09, 8.56], "O51": [6.76, 9.11, 9.62], "O53": [7.2, 1.5, 7.45], "O56": [0.76, 1.37, 6.27], "O59": [2.53, 2.17, 1.22], "O60": [0.31, 8.99, 6.28], "O61": [5.21, 3.0, 7.11], "O62": [5.44, 1.98, 0.53], "O63": [3.07, 10.75, 4.76], "O64": [8.03, 2.97, 4.99], "O65": [6.83, 4.88, 6.75], "O66": [4.27, 0.51, 2.71], "O67": [4.58, 5.71, 4.71], "O70": [2.06, 4.53, 0.18], "O71": [8.43, 10.13, 3.74], "O72": [2.85, 8.88, 6.6], "O74": [4.09, 8.38, 8.97], "O75": [5.46, 9.94, 7.27], "O76": [9.8, 9.71, 1.29], "O78": [4.99, 1.01, 5.42], "O79": [3.61, 5.29, 2.03], "O80": [7.01, 6.71, 0.17], "O81": [4.42, 10.56, 10.89], "O87": [5.19, 1.28, 9.03], "O91": [6.56, 1.92, 3.19], "O94": [8.99, 0.73, 5.52], "O95": [8.6, 8.55, 6.4], "O98": [2.92, 1.09, 7.48], "O99": [10.61, 8.37, 3.97], "O100": [6.9, 7.11, 8.42], "O101": [4.05, 3.24, 3.46], "O102": [6.58, 4.65, 2.92], "O104": [2.68, 3.88, 6.13], "O105": [8.5, 7.54, 2.53], "O106": [5.49, 7.32, 6.55], "O107": [9.96, 0.69, 8.32], "O109": [10.93, 3.88, 1.4], "O111": [4.86, 8.94, 4.51]}}, {"charge": "0", "unpaired_electrons": 1, "carriers": "on or beside the defect", "lowest_of_the_charges_tried_at_fermi_levels": "above 4.35 eV and below 4.42 eV", "formation_energy_in_r2scan_ev": 3.35, "bonds_of_the_added_Ta": "O at 2.01, O at 2.03, O at 2.10, O at 2.10, O at 2.12, O at 2.26, O at 2.34 Å", "atoms_with_most_spin": [{"atom": "Ta112", "spin": 0.7}], "other_minima": [{"uncorrected_energy_over_this_in_hse06_ev": 0.15, "unpaired_electrons": 1}], "unpaired_electrons_tried_in_either_method": [1], "starts": {"HSE06": 5, "r²SCAN": 13}, "largest_force_ev_per_angstrom": 0.024, "relaxed_positions_of_atoms_that_moved_over_0.15_angstrom": {"Al2": [1.57, 8.13, 5.3], "Al5": [3.96, 1.19, 1.14], "Al6": [1.16, 1.08, 4.55], "Al8": [5.5, 1.14, 7.15], "Al11": [4.89, 4.86, 3.22], "Al12": [7.82, 7.51, 9.84], "Al13": [8.9, 1.51, 7.09], "Al16": [3.42, 0.99, 9.22], "Al17": [7.28, 6.74, 6.77], "Al18": [1.91, 2.57, 7.06], "Al19": [4.36, 10.04, 5.85], "Al20": [3.67, 9.69, 3.37], "Al21": [8.36, 9.28, 2.22], "Al25": [7.45, 3.21, 2.29], "Al27": [9.45, 9.53, 5.12], "Al28": [4.96, 1.7, 3.82], "Hf37": [2.23, 3.87, 2.41], "Hf38": [4.65, 4.76, 6.54], "Hf39": [2.75, 7.19, 8.12], "Hf40": [10.14, 7.94, 7.56], "O43": [1.94, -0.05, 9.42], "O44": [5.97, 7.1, 2.91], "O46": [3.77, 5.53, 8.05], "O47": [8.94, 2.28, 2.63], "O48": [4.45, 7.53, 0.67], "O51": [6.78, 9.12, 9.61], "O53": [7.2, 1.5, 7.46], "O56": [0.76, 1.39, 6.26], "O60": [0.32, 9.0, 6.26], "O61": [5.21, 2.98, 7.11], "O62": [5.44, 2.0, 0.53], "O63": [3.08, 10.77, 4.75], "O64": [8.03, 2.98, 4.97], "O65": [6.81, 4.87, 6.75], "O66": [4.28, 0.51, 2.7], "O67": [4.62, 5.71, 4.74], "O70": [2.21, 4.57, 0.32], "O72": [2.86, 8.88, 6.59], "O74": [4.13, 8.36, 8.98], "O75": [5.48, 9.93, 7.23], "O76": [9.79, 9.7, 1.28], "O78": [5.0, 1.0, 5.41], "O79": [3.66, 5.36, 2.13], "O80": [7.03, 6.73, 0.18], "O81": [4.41, 10.58, 10.91], "O84": [10.07, 3.59, 10.05], "O85": [3.28, 2.65, 9.85], "O87": [5.19, 1.21, 9.01], "O91": [6.58, 1.91, 3.17], "O94": [8.98, 0.73, 5.52], "O95": [8.62, 8.56, 6.4], "O98": [2.9, 1.13, 7.48], "O99": [10.61, 8.37, 3.97], "O100": [6.9, 7.09, 8.43], "O101": [4.1, 3.25, 3.46], "O104": [2.67, 3.88, 6.12], "O105": [8.52, 7.54, 2.53], "O106": [5.52, 7.35, 6.55], "O109": [10.93, 3.88, 1.35], "O111": [4.86, 8.93, 4.5]}}, {"charge": "−1", "unpaired_electrons": 0, "carriers": "on or beside the defect", "lowest_of_the_charges_tried_at_fermi_levels": "above 4.42 eV", "formation_energy_in_r2scan_ev": 6.87, "correction_included_in_hse06_ev": 0.17, "bonds_of_the_added_Ta": "O at 1.92, O at 2.03, O at 2.04, O at 2.10, O at 2.15, O at 2.24 Å", "other_minima": [{"uncorrected_energy_over_this_in_hse06_ev": 0.11, "unpaired_electrons": 0}, {"uncorrected_energy_over_this_in_hse06_ev": 0.58, "unpaired_electrons": 0}, {"uncorrected_energy_over_this_in_hse06_ev": 0.71, "unpaired_electrons": 2, "carriers": "some trapped elsewhere in the film"}], "unpaired_electrons_tried_in_either_method": [0, 2], "starts": {"HSE06": 4, "r²SCAN": 16}, "largest_force_ev_per_angstrom": 0.012, "relaxed_positions_of_atoms_that_moved_over_0.15_angstrom": {"Al1": [8.09, 1.39, 4.1], "Al2": [1.53, 8.15, 5.27], "Al5": [3.88, 1.11, 1.12], "Al6": [1.18, 1.06, 4.62], "Al8": [5.5, 1.15, 7.15], "Al10": [9.64, 4.48, 0.22], "Al11": [4.89, 4.83, 3.22], "Al12": [7.67, 7.77, 9.86], "Al13": [8.89, 1.49, 7.11], "Al15": [5.63, 8.43, 8.15], "Al16": [3.43, 0.98, 9.21], "Al17": [7.35, 6.83, 6.77], "Al18": [1.96, 2.58, 7.04], "Al19": [4.35, 10.04, 5.84], "Al20": [3.65, 9.65, 3.36], "Al22": [6.93, 4.98, 10.57], "Al24": [1.42, 4.94, 5.48], "Al25": [7.49, 3.21, 2.33], "Al26": [10.64, 2.16, 2.32], "Al27": [9.42, 9.5, 5.13], "Al28": [4.96, 1.67, 3.79], "Hf30": [3.13, 8.87, -0.24], "Hf31": [6.61, 10.86, 10.66], "Hf33": [10.35, 11.07, 10.5], "Hf35": [0.92, 9.21, 2.24], "Hf37": [2.24, 3.81, 2.37], "Hf38": [4.71, 4.8, 6.58], "Hf39": [2.62, 7.09, 8.11], "Hf40": [10.08, 8.01, 7.63], "O42": [7.98, 3.99, 0.81], "O43": [1.88, 0.05, 9.46], "O44": [5.95, 7.05, 2.9], "O46": [3.78, 5.51, 8.1], "O47": [8.95, 2.27, 2.72], "O48": [4.46, 7.5, 0.61], "O51": [6.63, 9.19, 9.58], "O53": [7.2, 1.51, 7.5], "O55": [10.01, 6.13, 0.81], "O56": [0.77, 1.4, 6.3], "O59": [2.51, 2.17, 1.15], "O60": [0.27, 8.95, 6.29], "O61": [5.25, 3.0, 7.09], "O62": [5.38, 1.96, 0.53], "O63": [3.14, 10.81, 4.71], "O64": [8.02, 2.98, 5.02], "O65": [6.86, 4.89, 6.81], "O66": [4.3, 0.47, 2.67], "O67": [4.64, 5.68, 4.74], "O69": [1.1, 7.17, 1.71], "O70": [2.2, 4.59, 0.38], "O72": [2.82, 8.93, 6.54], "O74": [4.02, 8.33, 8.93], "O75": [5.45, 9.93, 7.24], "O78": [5.04, 0.99, 5.4], "O79": [3.66, 5.35, 2.14], "O80": [7.08, 6.7, 0.12], "O81": [4.38, 10.56, 10.85], "O84": [10.36, 2.5, 10.12], "O85": [3.25, 2.67, 9.8], "O87": [5.19, 1.25, 9.01], "O88": [10.72, 4.6, 6.11], "O89": [0.11, 0.14, 3.61], "O90": [10.98, 0.96, 1.08], "O91": [6.58, 1.91, 3.17], "O92": [1.68, 6.58, 6.16], "O93": [8.66, 5.13, 9.75], "O94": [8.89, 0.69, 5.57], "O95": [8.53, 8.53, 6.41], "O98": [2.93, 1.13, 7.47], "O99": [10.55, 8.33, 4.04], "O100": [6.92, 7.13, 8.45], "O101": [4.09, 3.21, 3.41], "O103": [9.38, 8.15, 9.58], "O104": [2.72, 3.87, 6.09], "O105": [8.47, 7.5, 2.55], "O106": [5.51, 7.32, 6.56], "O107": [9.93, 0.57, 8.25], "O109": [10.92, 3.69, 1.28], "O111": [4.83, 8.9, 4.5], "Ta112": [1.31, 3.01, 10.51]}}]}